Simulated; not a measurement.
{"what": "The passage of one Se atom through graphene with a four-atom hole (one C and its three neighbours) whose 6 rim atoms each carry one H.", "series": ["Non-metal atoms through graphene with a four-atom hole (one C and its three neighbours) whose 6 rim atoms each carry one H (the atom changes)", "Se atoms through openings in graphene (the opening changes)"], "method": "Plane-wave PAW DFT in VASP 6.6.1, with Gaussian smearing of 0.05 eV, and a correction of the energy for the cell's dipole. Structures, and every value that names no other method, are from r²SCAN+rVV10 on a shifted 2×2 k-mesh, at its own lattice constant. Structures, paths and vibrations are on quicker settings (450 eV, coarser grids and softer datasets), and the values under energies are single points at 500 eV. At each minimum and top the next lower total moment was tried too. So was the next higher, if the free guest and the empty sheet have that much, if moments were opposed, or if the gap for turning a spin was under 1.2 eV. Where a low-lying state had two or more unpaired electrons on separate atoms, one start with those opposed was tried as well. The values of HSE06+D3(BJ), rev-vdW-DF2, RPBE+D3(0) are single points at those structures, from r²SCAN+rVV10's lowest spin state and any of another total within 0.4 eV, and not their own minima or saddles. D3 is added by the library dftd3, with no three-body term. Each value under energies includes the change that r²SCAN+rVV10 gave on a shifted 4×4 k-mesh. The periodic cell is neutral, with one guest, and the sheet free-standing, with no substrate or field. Spin is collinear, with no spin–orbit coupling. Energies are static, with no zero-point or thermal terms, except where they say so.", "search": "The learned potential PET-MAD-S 1.6 proposed the structures: it dropped the atom on up to ten spots of each face (or of one, where they're alike) and put it at 16 random places in the sheet, all within 3.1 Å of the defect's middle, and relaxed 3 ways through, of which 1 had its minima relaxed in DFT. The minima and tops given here were then relaxed in r²SCAN+rVV10, with every atom free and the cell fixed, by our own optimiser. A hop's images were roughly relaxed across it, each with a spring to its proposed place, and its saddle was then converged with no spring. A saddle's order was tested only in the guest's own vibrations. The atom was also dropped into the widest channel in r²SCAN+rVV10 itself, and straight over the potential's best landing if that lay within the sheet and no other drop had reached it. The path is the lowest over all those hops, which may be joined through copies by symmetry. Hops that looked far lower than the highest weren't climbed. No path was tried on which the atom stays behind in place of one of the sheet's, or carries one away, so a lower route may exist.", "lab_check": "This kind missed its only measured barrier: r²SCAN+rVV10 gives 4.2 eV for H through flat graphene, four times the 1.0 eV that one lab infers for it (Sun et al., arXiv:1912.09220), perhaps of another process. H's binding to graphene is within 3% of a value inferred from its lifetime on graphite, and Si's bond in graphene's vacancy within 4% of its imaged length. Six of seven observed sites or moments are right. The exception is H on h-BN, which is seen on B in a thin film, and here rests unbonded. Nothing is checked for the chalcogenides, or for a barrier at a defect.", "known_errors": "The search can miss a lower path or minimum. Two random cases that were searched again, harder and from another seed, gave the same within 1 meV, which is too few to say how often. The cell's size is still untested for atoms. The other functionals are at the main one's lattice constant, so part of their spread is strain. In graphene and h-BN, RPBE gains about 0.8 eV for each Å by which the sheet's bonds lengthen in all, which can be most of a low barrier, and rev-vdW-DF2 a third of that. ", "definitions": "A minimum counts if the guest has pulled none of the sheet's atoms from its place and lies within 3.9 Å of the defect's axis, or else only where no other was found. A landing is the lowest such one that an atom dropped from that side relaxed into, which can lie within the sheet, or any lower one on the paths at over 0.5 Å from the middle on that side, if the way from there has the same top. A barrier is the path's top over that landing, so it leaves out the energy to get away again afterwards. The binding energy is the free atom's and the empty sheet's, less that of the deepest minimum that counts, which needn't lie on the path. A height is over the sheet's middle plane, as that lies about the atom. ", "doubts": ["Some of these results are doubtful; see the notes after them."], "empty_sheet": {"cell": "C68H6", "lattice_constant_A": 2.456, "faces_are_alike": true, "widest_straight_channel_radius_to_the_nuclei_A": 1.65, "buckling_A": 1.88, "cell_moment_muB": {"r²SCAN+rVV10": 2.0, "HSE06+D3(BJ)": 2.0, "rev-vdW-DF2": 2.0, "RPBE+D3(0)": 2.0}, "about": "It was relaxed from the lowest form that an earlier search, in our DFT code, had found from starts near the plain cut. One whose atoms have hopped to other sites could be lower.", "largest_move_as_the_opening_relaxed_A": 1.59}, "free_atom_moment_muB": {"r²SCAN+rVV10": 2.0, "HSE06+D3(BJ)": 2.0, "rev-vdW-DF2": 2.0, "RPBE+D3(0)": 2.0}, "outcome": "There is no barrier to give, as no path gave a reliable top. The roughly relaxed images of a path with no reliable top rise to about 1.5 eV over the upper landing, in r²SCAN+rVV10 on the quicker settings, though they may have skipped a higher point, or lie over a lower way.", "energies": {"binding_energy_eV": {"r²SCAN+rVV10": 2.05, "HSE06+D3(BJ)": 2.14, "rev-vdW-DF2": 2.38, "RPBE+D3(0)": 2.08}, "deepest_minimum_over_an_adatom_on_the_perfect_sheet_eV": {"r²SCAN+rVV10": -1.84, "HSE06+D3(BJ)": -1.92, "rev-vdW-DF2": -2.14, "RPBE+D3(0)": -1.85}}, "agreement": {"binding_energy": "The 4 functionals span 0.33 eV (16% of r²SCAN+rVV10's value), and agree on the sign."}, "landing_from_above": {"height_A": 1.11, "nearest_neighbours_A": {"C": [1.97, 1.97]}, "moment_in_the_guest's_paw_sphere_muB": 0.0, "guest_bader_charge_e": 0.15, "largest_move_of_a_sheet_atom_A": 1.86, "cell_moment_muB": 0}, "deepest_minimum": {"height_A": 1.39, "nearest_neighbours_A": {"C": [1.95, 1.99]}, "moment_in_the_guest's_paw_sphere_muB": 0.01, "guest_bader_charge_e": 0.15, "largest_move_of_a_sheet_atom_A": 1.82, "cell_moment_muB": 0}, "path": {"about": "From above to below, in r²SCAN+rVV10 on the quicker settings and the coarser mesh. Energies count from the landing from above, and the images' include the smearing's entropy. Images are only roughly relaxed, on springs, and can lie a few per cent over a saddle. Of two humps in a hop that mirror each other only one was climbed.", "steps": [{"minimum_eV": 0.0, "height_A": 1.11, "nearest_neighbours_A": {"C": [1.97, 1.97]}}, {"hop": "it gave no reliable top"}, {"minimum_eV": 0.99, "height_A": 2.09, "nearest_neighbours_A": {"C": [2.04]}}, {"hop": "climbed", "top_eV": 1.51, "images_height_A": [2.09, 1.89, 1.74, 1.51, 1.3], "images_eV": [0.99, 1.13, 1.51, 0.9, 0.25], "images_cell_moment_muB": [2.0, 2.0, 0.0, 0.0, 0.0]}, {"minimum_eV": 0.25, "height_A": 1.3, "nearest_neighbours_A": {"C": [1.97, 2.02]}}, {"hop": "climbed", "top_eV": 0.66, "images_height_A": [1.3, 0.95, 0.49, -0.0, -0.49, -0.95, -1.3], "images_eV": [0.25, 0.35, 0.56, 0.66, 0.55, 0.34, 0.25], "images_cell_moment_muB": [0.0, 0.0, 0.0, 0.0, 0.0, 0.0, 0.0]}, {"minimum_eV": 0.25, "height_A": -1.3, "nearest_neighbours_A": {"C": [1.97, 2.02]}}, {"hop": "a copy of another by symmetry", "top_eV": 1.51, "images_height_A": [-1.3, -1.51, -1.74, -1.89, -2.09], "images_eV": [0.25, 0.9, 1.51, 1.13, 0.99], "images_cell_moment_muB": [0.0, 0.0, 0.0, 2.0, 2.0]}, {"minimum_eV": 0.99, "height_A": -2.09, "nearest_neighbours_A": {"C": [2.04]}}, {"hop": "it gave no reliable top"}, {"minimum_eV": 0.0, "height_A": -1.11, "nearest_neighbours_A": {"C": [1.97, 1.97]}}], "crosses_this_far_from_the_axis_A": 1.0}, "structures": {"about": "Cartesian positions in Å, from r²SCAN+rVV10, of the guest and then of 24 of the sheet's atoms about its way.", "cell": [[14.737, 0.0, 0.0], [-7.368, 12.762, 0.0], [0.0, 0.0, 14.0]], "empty": ["C -1.37 2.21 0.94", "C -1.26 3.56 0.55", "C 1.23 -2.29 -0.94", "C 2.45 -2.87 -0.55", "C 2.52 0.05 -0.02", "C 3.68 -0.70 -0.20", "C 1.30 2.15 0.02", "C 2.51 1.45 0.00", "C 1.24 3.54 0.20", "C 3.68 -2.13 -0.36", "C 3.73 2.15 0.00", "C -3.67 -0.69 0.26", "C -2.43 -2.83 -0.26", "C -2.55 0.05 0.68", "C -2.54 1.46 0.69", "C 0.00 -4.30 -0.34", "C -1.23 -2.23 -0.68", "C -0.01 -2.93 -0.69", "H -1.23 -1.19 -0.97", "H -1.64 -0.48 0.97", "H -0.53 1.70 1.39", "H 0.41 1.59 -0.17", "H 1.58 -0.44 0.17", "H 1.21 -1.31 -1.39"], "landing_from_above": ["Se 1.18 -0.68 0.64", "C -1.33 2.19 0.78", "C -1.25 3.53 0.41", "C 1.18 -2.18 -0.64", "C 2.48 -2.88 -0.48", "C 2.48 0.07 -0.64", "C 3.74 -0.71 -0.48", "C 1.32 2.22 -0.40", "C 2.50 1.53 -0.40", "C 1.24 3.57 -0.01", "C 3.70 -2.14 -0.45", "C 3.72 2.17 -0.13", "C -3.68 -0.69 0.41", "C -2.47 -2.85 -0.01", "C -2.56 0.05 0.78", "C -2.53 1.46 0.68", "C -0.02 -4.30 -0.13", "C -1.26 -2.25 -0.40", "C -0.07 -2.93 -0.40", "H -1.25 -1.21 -0.68", "H -1.66 -0.44 1.09", "H -0.44 1.66 1.09", "H 0.42 1.69 -0.68", "H 2.02 -0.12 -1.61", "H 1.11 -1.68 -1.61"], "deepest_minimum": ["Se 0.22 1.40 1.90", "C -1.43 2.26 1.33", "C -1.24 3.60 0.63", "C 1.26 -2.30 -0.92", "C 2.46 -2.88 -0.54", "C 2.54 0.01 0.14", "C 3.71 -0.73 -0.13", "C 1.20 2.08 0.30", "C 2.51 1.38 0.17", "C 1.24 3.56 0.34", "C 3.70 -2.14 -0.34", "C 3.72 2.12 0.06", "C -3.63 -0.70 0.11", "C -2.40 -2.85 -0.37", "C -2.49 0.05 0.53", "C -2.50 1.41 0.67", "C 0.02 -4.33 -0.38", "C -1.21 -2.26 -0.77", "C 0.02 -2.95 -0.74", "H -1.19 -1.22 -1.07", "H -1.59 -0.48 0.83", "H -1.87 2.54 2.30", "H 0.54 1.76 -0.52", "H 1.62 -0.51 0.36", "H 1.23 -1.29 -1.32"]}, "notes_on_the_results": {"doubts": ["1 of the proposed minima didn't relax in DFT, and could be lower."]}, "run_times": ["r²SCAN+rVV10 relaxations of the perfect sheet's unit in VASP, at eight lattice constants (2 atoms): 292 s on 8 vCPUs (AMD EPYC).", "r²SCAN+rVV10 relaxation in VASP, with any trials of other spin states, 8 runs (74 to 75 atoms): 1,889 to 30,166 s each on 16 vCPUs (AMD EPYC, Intel Xeon).", "a search for resting places and paths, by the learned potential PET-MAD-S 1.6 (75 atoms): 1,197 s on 8 vCPUs (AMD EPYC).", "r²SCAN+rVV10 relaxation of one image across its path, in VASP, 31 runs (75 atoms): 1,081 to 7,293 s each on 16 vCPUs (AMD EPYC, Intel Xeon).", "r²SCAN+rVV10 search for the lowest crossing of two spin states, in VASP, 3 runs (75 atoms): 8,378 to 15,468 s each on 16 vCPUs (AMD EPYC, Intel Xeon).", "r²SCAN+rVV10 search for a saddle in VASP, with the guest's vibrations and any trials of other spin states there, 4 runs (75 atoms): 2,774 to 18,703 s each on 16 vCPUs (AMD EPYC, Intel Xeon).", "r²SCAN+rVV10 search for a saddle in VASP, which didn't settle, 2 runs (75 atoms): 9,422 to 24,048 s each on 16 vCPUs (AMD EPYC, Intel Xeon).", "single points in VASP, with any trials of other spin states, by r²SCAN+rVV10, rev-vdW-DF2, RPBE+D3(0), 3 runs (74 to 75 atoms): 4,921 to 7,992 s each on 16 vCPUs (AMD EPYC, Intel Xeon).", "single points in VASP, with any trials of other spin states, by r²SCAN+rVV10, HSE06+D3(BJ), 3 runs (74 to 75 atoms): 2,438 to 9,113 s each on 32 vCPUs (AMD EPYC, Intel Xeon).", "single points in VASP, with any trials of other spin states, by r²SCAN+rVV10, rev-vdW-DF2, RPBE+D3(0) (1 atoms): 511 s on 8 vCPUs (AMD EPYC).", "single points in VASP, with any trials of other spin states, by r²SCAN+rVV10, HSE06+D3(BJ) (1 atoms): 389 s on 8 vCPUs (AMD EPYC).", "single points in VASP, with any trials of other spin states, by r²SCAN+rVV10 (1 atoms): 141 s on 8 vCPUs (AMD EPYC)."]}